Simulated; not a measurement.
{"formula": "VIr2Zn", "space_group": "P4/mmm", "property": "optical response and colour of a metal", "method": {"name": "r²SCAN", "program": "dft", "known_error": "In our tests on 21 metals, its reflectance near 633 nm missed the measured one by 4 percentage points in the median, but by 19 to 28 in copper, TiN and AuAl₂, and in an earlier test by 38 in VN."}, "notes": ["The spectrum is that of independent particles, without local fields or spin–orbit coupling. The free electrons' damping isn't calculated, but taken as 0.1 eV. The transitions between bands are smeared by 0.1 eV, and their lifetimes, which would smooth peaks and dips, are left out.", "A reflectance is a flat surface's at normal incidence, and the colour is that of its mirror reflection in daylight. They and ε are means over polarisations. The film is free-standing and has that mean ε, and the sunlight is AM1.5G. The sphere is far smaller than the wavelength, and a value for a range is a mean over photon energy. The dip is the lowest clear local minimum from 390 to 750 nm, and its place is only rough.", "These are the figures of the magnetic order that is given, and can change much with that order. The plasma energy and colour can be far off if the moments are false.", "The lowest plasmon is taken as the first energy at which ε₁ rises through zero with an ε₂ under 2, or under 5 if that zero is sharp. The strongest peak of energy loss can lie far higher. Over 8 eV ε₁ often grazes zero, so the plasmon can be many eV wide, and another zero could have counted. Its energy hasn't been tested against measurement.", "The remaining notes are on the crystal's structure and ground state.", "r²SCAN can give a metal moments that are too large, or that the real one lacks, and can choose the wrong order."], "caution": "The crystal's structure or ground state is in some doubt; see the notes after the results.", "structure": {"cell": {"a": 2.83, "c": 6.842}, "sites": [["V", "1a", 0, 0, 0], ["Ir", "2h", 0.5, 0.5, 0.2425], ["Zn", "1b", 0, 0, 0.5]], "relaxed_in": "r²SCAN", "starting_structure": "a calculated one from the Alexandria database"}, "values": {"unscreened_plasma_energy_of_free_electrons_eV": 6.61, "least_unscreened_plasma_energy_over_polarisations_eV": 6.45, "polarisation_of_plasmon_and_onset": "none, as they are those of the mean ε", "lowest_plasmon_eV": 13.21, "interband_onset_eV": null, "reflectance_percent": {"450 nm": 55, "550 nm": 57, "633 nm": 62, "650 nm": 63}, "permittivity_at_633_nm": {"ε1": -4.2, "ε2": 28}, "dip_in_reflectance": {"wavelength_nm": 490, "reflectance_percent": 54}, "interband_ε2": {"0.5 eV": 30, "0.75 eV": 31, "1 eV": 25, "1.25 eV": 29, "1.5 eV": 34, "2 eV": 26, "3 eV": 23, "5 eV": 9.6}, "plasmonic_quality_−ε1/ε2_at_633_nm": 0.15, "colour_CIELAB": {"L*": 81, "a*": 3, "b*": 3, "C*": 4}, "sunlight_absorbed_by_an_opaque_piece_percent": 37, "daylight_through_a_10_nm_film_percent": 19, "width_of_hyperbolic_range_eV": 0.0, "absorption_of_a_small_sphere_in_water_um2_per_um3": {"400 to 700 nm": 11, "700 to 1350 nm": 4.2}, "mean_interband_ε2_from_800_to_2500_nm": 30}, "ground_state": {"method": "r²SCAN", "program": "dft", "energy_above_hull_meV_per_atom": 14, "magnetic_order": "ferromagnetic", "kind_of_order_is_decided_in_this_method": false}, "notes_on_the_results": {"notes": ["The free electrons' plasma energy is 6.61 eV (6.4 across c and 6.9 along c). The mean ε₁ first rises through zero at 1.25 eV, but with an ε₂ of 32 that is too damped to count as a plasmon. The lowest zero that is sharp, or has little loss, is the plasmon at 13.21 eV.", "Up to 8 eV, the mean ε₂ of the transitions between bands has a local peak of 35 at 1.6 eV. It is already over 1 at 0.3 eV, the lowest energy that is looked at, so no onset is given. A clear window, in which it stays under 1 just above the plasmon, is looked for only where the plasmon lies under 5 eV.", "At 633 nm, depending on the polarisation, it reflects 60% across c and 66% along c, a contrast of 7 points by the unrounded values.", "The absorption of a small sphere of it in water has no strong, clear peak between 0.5 and 5 eV, but rises to 55 μm² per μm³ by 5 eV. The sphere's plasmon needs ε₁ near −3.5 and a small ε₂.", "From 2.27 eV to 3.11 eV, ε₁ is negative for one polarisation and positive for another, and that is the widest of several such stretches. But to count as hyperbolic it has to be larger in size than ε₂ in both, and no such range is 0.05 eV wide. Within that stretch it comes nearest at 2.47 eV, where ε is 3.3 + 22i across c and −2.9 + 19i along c.", "The remaining notes are on the crystal's structure and ground state.", "The magnetic order is undecided, since the lowest states are too close to rank with confidence."]}, "run_times": {"this_property": ["r²SCAN single point with independent-particle optics (4 atoms, 4,608 k-points, 64 bands, k·p interpolation between the k-points, spin-polarised): 2.4 min on 4 vCPUs (AMD EPYC)."]}}